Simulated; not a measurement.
{"formula": "MgSb2F12", "space_group": "P-1", "property": "lattice thermal conductivity", "of": {"temperature_K": 300}, "method": {"name": "the phonons' Boltzmann equation with three-phonon, four-phonon and isotope scattering, and wave-like tunnelling between branches, on forces from r²SCAN+rVV10", "program": "The DFT code, phono3py 4.13 and FourPhonon 1.3, with our own scripts for the force constants", "known_error": "In our test of r²SCAN+rVV10 near 300 K on 14 crystals of layers or chains, and none of molecules, it was typically a factor of 1.4 from the measured value, and mostly too high."}, "notes": ["The crystal is taken as perfectly ordered, and any mixing of its elements on one kind of site, as in a solid solution, would usually lower the conductivity, and greatly if their masses differ widely.", "The conductivity is a mean over directions, for the perfect lattice as it is at 0 K, whether or not that survives to this temperature.", "The force constants were fitted to the forces in 142 randomly displaced supercells, with Born charges found by perturbation theory with r²SCAN.", "The strongest bonds set the cubic forces' share, which says little of a loosely held atom.", "The carriers' medians are weighted by the heat that each mode carries, and that of the free path needn't be the product of the other two. These medians follow whichever modes still carry the heat, so more scattering can raise them.", "Branches are counted from the lowest at each wavevector.", "The phonons' mesh has 495 wavevectors, and a listed mode's share of the heat is that of all its equivalent wavevectors together. The modes nearest Γ also stand for the longer waves that the mesh misses, so their shares, and those of the lowest frequencies, depend on the mesh. The four-phonon rates are sampled at random, so the lifetime and share of a mode that is scattered mostly that way can be far off.", "Tunnelling between branches is in the conductivity, and is left out of the shares of the heat and of the medians.", "An element's sites are numbered in the order in which the structure lists them.", "Wavevectors q are in the reciprocal axes of the conventional cell.", "The values leave out spin–orbit coupling.", "The remaining notes are on the crystal's structure and ground state.", "The gap of a halide in r²SCAN+rVV10 is typically 25 to 35% too narrow, by our tests."], "caution": "Some of these results are doubtful; see the notes after them.", "structure": {"cell": {"a": 4.933, "b": 5.337, "c": 8.507, "alpha": 74.33, "beta": 89.59, "gamma": 63}, "sites": [["Mg", "1a", 0, 0, 0], ["Sb", "2i", 0.2654, 0.5104, 0.7337], ["F", "2i", 0.0092, 0.7339, 0.8724], ["F", "2i", 0.0345, 0.2604, 0.4468], ["F", "2i", 0.0737, 0.26, 0.807], ["F", "2i", 0.4502, 0.7464, 0.0636], ["F", "2i", 0.4575, 0.7456, 0.7112], ["F", "2i", 0.4617, 0.7467, 0.3708]], "relaxed_in": "r²SCAN+rVV10", "starting_structure": "a guess, made by putting other elements into another crystal's structure, and relaxing or resizing it with learned potentials"}, "values": {"conductivity_W_per_m_K": 1.6, "conductivity_by_axis_W_per_m_K": {"a": null, "b": null, "c": null}, "principal_conductivities_W_per_m_K": [null, null, 2.1], "isotopically_pure_conductivity_W_per_m_K": 1.6, "conductivity_in_100_nm_grains_W_per_m_K": 1.4, "frequency_below_which_heat_is_carried_in_100_nm_grains_cm-1": {"50%": 52, "90%": 244}, "percent_of_heat_by_the_lowest_three_branches_in_100_nm_grains": 73, "lattice_thermal_diffusivity_mm2_per_s": 0.62, "isochoric_heat_capacity_MJ_per_m3_K": 2.6, "heat_carriers": {"median_free_path_nm": 10, "median_speed_km_per_s": 2.0, "median_lifetime_ps": 5.0, "percent_of_heat_capacity_that_carries_half_the_heat": 1.2}, "frequency_below_which_heat_is_carried_cm-1": {"50%": 46, "90%": 225}, "percent_of_heat_by_frequency_cm-1": {"0 to 50": 54, "50 to 100": 30, "100 to 150": 3, "150 to 200": 1, "200 to 250": 3, "250 to 300": 4, "over 300": 4}, "percent_of_heat_by_branch": {"1": 23, "2": 28, "3": 26, "4": 3, "5": 2, "6": 1, "7 to 45": 16}, "modes_that_carry_the_most_heat": [{"branch": 3, "at": "q = (0, 1/9, 0)", "equivalent_wavevectors": 2, "frequency_cm-1": 33, "speed_km_per_s": 3.9, "lifetime_ps": 19, "percent_of_heat": 3.3}, {"branch": 3, "at": "q = (1/11, 1/9, 0)", "equivalent_wavevectors": 2, "frequency_cm-1": 31, "speed_km_per_s": 3.9, "lifetime_ps": 14, "percent_of_heat": 2.4}, {"branch": 2, "at": "q = (1/11, 1/9, 0)", "equivalent_wavevectors": 2, "frequency_cm-1": 17, "speed_km_per_s": 2.4, "lifetime_ps": 28, "percent_of_heat": 1.9}, {"branch": 3, "at": "q = (1/11, 0, 0)", "equivalent_wavevectors": 2, "frequency_cm-1": 24, "speed_km_per_s": 3.4, "lifetime_ps": 14, "percent_of_heat": 1.7}, {"branch": 2, "at": "q = (0, 1/9, 0)", "equivalent_wavevectors": 2, "frequency_cm-1": 19, "speed_km_per_s": 2.5, "lifetime_ps": 23, "percent_of_heat": 1.6}, {"branch": 1, "at": "q = (1/11, 0, 0)", "equivalent_wavevectors": 2, "frequency_cm-1": 14, "speed_km_per_s": 2.2, "lifetime_ps": 27, "percent_of_heat": 1.4}, {"branch": 3, "at": "q = (0, 1/9, 1/5)", "equivalent_wavevectors": 2, "frequency_cm-1": 37, "speed_km_per_s": 3.8, "lifetime_ps": 7.3, "percent_of_heat": 1.3}, {"branch": 2, "at": "q = (1/11, 0, 0)", "equivalent_wavevectors": 2, "frequency_cm-1": 15, "speed_km_per_s": 2.4, "lifetime_ps": 20, "percent_of_heat": 1.2}], "heat_capacity_weighted_anharmonic_linewidth_percent_of_frequency": 3.1, "cubic_forces_at_classical_thermal_displacements_percent_of_harmonic": 17, "four_phonon_percent_of_heat_carrying_phonons_scattering": 18, "tunnelling_percent_of_conductivity": 17}, "ground_state": {"method": "r²SCAN+rVV10", "program": "dft", "energy_above_hull_meV_per_atom": 0, "magnetic_order": "none"}, "notes_on_the_results": {"notes": ["The direction of the lowest principal value lies 10° from the normal to a and b.", "The lowest value by direction isn't settled, since much of it is tunnelling between modes, which this method overestimates across weakly bound layers or chains. So only the highest counts as a value.", "The conductivity would be 23% higher without four-phonon scattering, and 1% lower in the relaxation-time approximation.", "Our own correction for the longest sound waves, which phono3py's mesh samples poorly, gives 11% of the conductivity.", "The grains' walls are taken to scatter every phonon. The conductivity in grains includes 0.27 W/(m K) of tunnelling, which was calculated again with the walls' scattering added to the modes' widths.", "Tunnelling isn't calculated again for the mean values without four-phonon scattering and with one isotope of each element, but is held at 0.27 W/(m K).", "By the fitted force constants, the lowest optical mode at Γ is 81 cm⁻¹, with 54% of its kinetic energy on F (22% on F5) and 46% on Sb; and the lowest mode of the waves that double the cell, at q = (0, 0, 1/2), is 34 cm⁻¹, moving the atoms mostly along b, with 49% of its kinetic energy on Sb and 46% on F (12% on F4). Under 40 cm⁻¹ the fit can be off by tens of cm⁻¹, and can hide a weak instability. A mode can be low because its atoms are heavy, so these shares needn't show which atom is held most loosely.", "A separate calculation of its harmonic spectrum, by frozen waves, found no imaginary mode at its own wavevectors."]}, "run_times": {"this_property": ["Drawing of randomly displaced supercells: 3 s on 4 vCPUs (AMD EPYC).", "r²SCAN+rVV10 single point, 132 runs: from 5 s (45 atoms, 2×2×2 k-mesh) to 17 s (75 atoms, 2×2×2 k-mesh) on 16 vCPUs (AMD EPYC), summing to 20 min.", "r²SCAN+rVV10 single point, 14 runs (45 atoms, 6 k-points): 13 to 16 s each on 4 vCPUs (AMD EPYC), summing to 3.4 min.", "r²SCAN DFPT permittivity and Born charges with their ground state (15 atoms, 60 k-points, further k-points of its own for the field's response): 12 s on 16 vCPUs (AMD EPYC).", "phono3py and FourPhonon, phonon Boltzmann transport with three-phonon scattering and randomly sampled four-phonon processes, after a fit of force constants to given forces (15 atoms, 495 three-phonon q-points): 12 min on 16 vCPUs (AMD EPYC).", "Together these used 8.8 vCPU-hours."]}}